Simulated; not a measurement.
{"material": "amorphous Ga₅₉Sn₄₁ oxide", "nominal_atomic_percent": {"Ga": 21.81, "O": 63.03, "Sn": 15.16}, "how_its_cells_were_made": "The learned potential PET-MAD-S 1.6 cooled 6 melts of about 100 atoms (starting temperature 3300 to 3600 K) at 73 to 78 K/ps, with its pressure corrected to DFT's, to 45% of their starting temperature, and then to 300 K in a few ps. VASP, in r²SCAN+rVV10 without spin, then relaxed each glass's atoms and volume at 0 K. Springs kept the hot anions from pairing. So fast a quench leaves more disorder than a real glass has, and the composition may really crystallise or unmix.", "cells": 6, "density": {"method": "The volume that VASP's r²SCAN+rVV10 gave after the learned potential's quench.", "known_error": "It was 4% from the measured density (root mean square) in 45 oxide glasses and dense films.", "g_per_cm3": 5.95}, "thermal_conductivity": {"method": "Calculated by the harmonic theory of Allen and Feldman, in r²SCAN+rVV10 without spin, by our plane-wave PAW DFT code. That relaxed each cell's atoms again at its volume, to 0.003 eV/Å, and found its force constants by perturbation theory, at 500 eV and Γ. They were interpolated to 4×4×4 wavevectors, with the long-ranged forces of the Born charges. A mode's diffusivity sums its couplings to the others by the heat flux, and we gave that sum's delta function a Gaussian's standard deviation of 1.1 meV, which is four spacings of the lower half of the modes. The modes have Bose–Einstein statistics, and the structure is frozen at every temperature. Anharmonicity, the long free paths of sound waves, any electrons' heat and a film's interfaces are left out.", "known_error": "It usually reads low, and it failed its check on films. For about 55 bulk oxide glasses at room temperature, it gave a median 0.8 of the measured value, and 0.65 to 1.1 for eight in ten. About a quarter of those were measured as diffusivities, which we multiplied by our own heat capacities. For 19 oxide and nitride films the median was 0.8 too, but that range was 0.5 to 1.6, and it predicted the changes between one laboratory's films no better than assuming none. In–Zn and In–Ga–Zn oxides read 0.45 to 0.75, and no oxide of Hf or Zr could be checked. Other temperatures are nearly unchecked, and the cold values can be much lower still, as Si₃N₄'s was at 100 K.", "numerical_tests": "In tests on three to fourteen oxide cells each, other k-points, a higher cutoff or HSE06 moved the value at 300 K by under 2%. Twice the atoms moved Al₂O₃'s by 2%, and SiO₂'s by −1 ± 8%. VASP's force constants, with our own sum, agreed within 3% in two cells.", "at_300_k_w_per_m_k": 0.865, "its_standard_error_over_the_cells": 0.01, "by_cell_at_300_k_w_per_m_k": {"1": 0.846, "2": 0.887, "3": 0.905, "4": 0.817, "5": 0.864, "6": 0.873}, "thermal_diffusivity_at_300_k_mm2_per_s": 0.339, "by_temperature_w_per_m_k": {"100 K": 0.464, "150 K": 0.625, "200 K": 0.735, "250 K": 0.811, "300 K": 0.865, "400 K": 0.932, "500 K": 0.969, "600 K": 0.992}}, "minimum_thermal_conductivity": {"method": "Cahill and Pohl's formula, for comparison, with the speeds of sound from Voigt's averages of VASP's r²SCAN+rVV10 elastic constants. For those a learned potential proposed how the ions follow a strain.", "known_error": "For about 75 oxides and nitrides, the value at 300 K was a median 1.0 times the measured one, and 0.7 to 1.6 for eight in ten. Such cells' Young's moduli average about a fifth under the measured ones, so the speeds are probably a tenth low.", "longitudinal_and_transverse_speeds_km_per_s": [5.53, 2.85], "at_300_k_w_per_m_k": 1.0, "at_high_temperature_w_per_m_k": 1.2}, "thermodynamics": {"method": "Our harmonic sums over the same r²SCAN+rVV10 modes of our DFT code, at constant volume.", "known_error": "They weren't checked against measurements. They leave out anharmonicity, expansion, the glass transition and the configurational entropy.", "heat_capacity_j_per_g_k": {"100 K": 0.176, "150 K": 0.265, "200 K": 0.336, "250 K": 0.389, "300 K": 0.429, "400 K": 0.481, "500 K": 0.511, "600 K": 0.529}, "vibrational_entropy_at_300_k_j_per_k_and_mole_of_atoms": 19.2, "zero_point_energy_mev_per_atom": 70.4}, "vibrations": {"method": "Our sums over the same harmonic r²SCAN+rVV10 modes and Allen–Feldman diffusivities of our DFT code, with the cells pooled. A participation ratio is 1 where all atoms share a mode's energy equally.", "known_error": "They weren't checked against measurements. In four cells of various glasses, VASP's wavenumbers agreed within about 5 cm⁻¹ (root mean square). So small a cell describes the lowest band poorly, and overstates a localised mode's participation ratio.", "columns": ["per cent of the modes", "their mean diffusivity in mm²/s", "per cent of the conductivity at 300 K", "their mean participation ratio at Γ", "per cent of the infrared intensity at Γ, by the Born charges of every cell"], "by_wavenumber_per_cm": {"0 to 50": [1.1, 1.174, 5.2, 0.19, 0.1], "50 to 100": [6.4, 0.568, 14.2, 0.29, 0.9], "100 to 150": [9.8, 0.453, 17.1, 0.34, 1.8], "150 to 200": [9.8, 0.411, 15.1, 0.38, 3.4], "200 to 250": [9.5, 0.367, 12.5, 0.42, 6.2], "250 to 300": [8.7, 0.314, 9.4, 0.41, 8.2], "300 to 350": [6.8, 0.243, 5.4, 0.37, 6.4], "350 to 400": [5.4, 0.189, 3.1, 0.29, 6.8], "400 to 450": [5.2, 0.2, 3.0, 0.24, 9.4], "450 to 500": [5.6, 0.228, 3.3, 0.25, 11.8], "500 to 550": [5.8, 0.226, 3.1, 0.23, 12.4], "550 to 600": [5.2, 0.236, 2.6, 0.24, 10.7], "600 to 650": [5.4, 0.234, 2.5, 0.23, 8.4], "650 to 700": [5.0, 0.205, 1.8, 0.2, 5.2], "700 to 750": [4.6, 0.165, 1.2, 0.16, 4.1], "750 to 800": [3.8, 0.099, 0.5, 0.09, 2.5], "800 to 850": [1.7, 0.045, 0.1, 0.04, 1.2], "850 to 900": [0.5, 0.015, 0.0, 0.02, 0.4]}}, "dielectric_response": {"method": "Perturbation theory in r²SCAN+rVV10 by our DFT code, on a shifted 2×2×2 mesh, with the ions' part from the harmonic modes at Γ. One soft mode can dominate that part in a cell, so these are medians over every cell.", "known_error": "These weren't themselves checked against measurements. In 356 oxide cells both constants were a median 2% above those of a method in VASP, whose static constant erred by about 25% against measured oxides. That one was 1.6 to 1.8 times too high for five of nine films with much La or Zr, and only 0.4 to 0.6 of the four highest measured constants, those of Nb₂O₅, SrTa₂O₆, LaLuO₃ and a bismuth borate.", "electronic_dielectric_constant": 3.95, "static_dielectric_constant": 14.0, "mean_born_charges_e": {"Ga": 3.06, "O": -2.03, "Sn": 4.06}}, "run_times": ["r²SCAN+rVV10 relaxation, perturbation theory with a field and Allen–Feldman sums in our DFT code, 6 runs (100 to 103 atoms): 567 to 831 s each on 16 vCPUs (AMD EPYC)."]}